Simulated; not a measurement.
{"series": "Ions by the loss of Cl from NH₃₋ₙClₙ, in the gas", "what_changes": "the number of H ligands that Cl replaces, n", "about": "These values are gathered from the members' own records, and the series may have further members that aren't given here. A pair of members is compared in the methods that have both. The methods disagree on it if two put it in opposite orders, each by more than any stated margin, and it's otherwise too close to tell if one is within that margin. Signs are counted likewise. A percentage is null where the mean size is within the margin. Agreement between methods doesn't show that they're right.", "quantities": [{"quantity": "the threshold at 0 K of dissociative attachment, with the electron on what is lost, in eV", "methods_and_checks": ["A threshold is the least energy that an electron has to bring for the parts at rest, with no barrier or resonance calculated, and a negative one means that the step gives out energy. Single points in PySCF, in a triple-zeta basis with diffuse functions (quadruple zeta for CCSD(T)), on ωB97X-D3(BJ) structures, with a shared spin–orbit shift and, unless the value is vertical, zero-point energy. A member may never have been made. Each ion has the lowest form that any start reached. Other isomers weren't searched for, and may lie lower. Thresholds of attachment aren't checked against measurements."], "members": [{"member": "e⁻ + NH2Cl → NH2 + Cl⁻", "ωB97M-V": -0.97, "PBE0-D3(BJ)": -0.96, "r²SCAN-D4": -1.12, "B2GP-PLYP-D3(BJ)": -1.07, "CCSD(T)": -1.01}, {"member": "e⁻ + NHCl2 → NHCl + Cl⁻", "ωB97M-V": -1.56, "PBE0-D3(BJ)": -1.57, "r²SCAN-D4": -1.7, "B2GP-PLYP-D3(BJ)": -1.61, "CCSD(T)": -1.56}, {"member": "e⁻ + NCl3 → NCl2 + Cl⁻", "ωB97M-V": -2.11, "PBE0-D3(BJ)": -2.16, "r²SCAN-D4": -2.28, "B2GP-PLYP-D3(BJ)": -2.13, "CCSD(T)": -2.07}], "agreement": {"margin": 0.05, "all methods": {"on_each_member's_sign": {"agree": 3, "disagree": 0}, "on_each_pair's_order": {"agree": 3, "disagree": 0}}, "PBE0-D3(BJ) against ωB97M-V": {"on_each_member's_sign": {"agree": 3, "disagree": 0}, "on_each_pair's_order": {"agree": 3, "disagree": 0}, "mean_difference": -0.0167, "mean_absolute_difference_as_percent_of_the_mean_size": 1.5, "mean_absolute_difference_in_changes_between_members_as_percent_of_their_mean_size": 5.3}, "r²SCAN-D4 against ωB97M-V": {"on_each_member's_sign": {"agree": 3, "disagree": 0}, "on_each_pair's_order": {"agree": 3, "disagree": 0}, "mean_difference": -0.153, "mean_absolute_difference_as_percent_of_the_mean_size": 9.9, "mean_absolute_difference_in_changes_between_members_as_percent_of_their_mean_size": 2.6}, "B2GP-PLYP-D3(BJ) against ωB97M-V": {"on_each_member's_sign": {"agree": 3, "disagree": 0}, "on_each_pair's_order": {"agree": 3, "disagree": 0}, "mean_difference": -0.0567, "mean_absolute_difference_as_percent_of_the_mean_size": 3.7, "mean_absolute_difference_in_changes_between_members_as_percent_of_their_mean_size": 7.0}, "CCSD(T) against ωB97M-V": {"on_each_member's_sign": {"agree": 3, "disagree": 0}, "on_each_pair's_order": {"agree": 3, "disagree": 0}, "mean_difference": 0.0, "mean_absolute_difference_as_percent_of_the_mean_size": 1.7, "mean_absolute_difference_in_changes_between_members_as_percent_of_their_mean_size": 7.0}}}, {"quantity": "the threshold at 0 K of dissociative ionisation, in eV", "methods_and_checks": ["A threshold is the least energy that an electron has to bring for the parts at rest, with no barrier or resonance calculated, and a negative one means that the step gives out energy. Single points in PySCF, in a triple-zeta basis with diffuse functions (quadruple zeta for CCSD(T)), on ωB97X-D3(BJ) structures, with a shared spin–orbit shift and, unless the value is vertical, zero-point energy. A member may never have been made. Each ion has the lowest form that any start reached. Other isomers weren't searched for, and may lie lower. The check that follows covers only the members that are marked as within it. On 16 measured thresholds of dissociative ionisation (of halomethanes, three hydrides and three carbonyls), ωB97M-V is off by a mean of 0.25 eV (2.1%), which passes the limit of 3% that was set beforehand, as do its trends."], "members": [{"member": "e⁻ + NH2Cl → NH2⁺ + Cl + 2 e⁻", "ωB97M-V": 13.72, "PBE0-D3(BJ)": 13.66, "r²SCAN-D4": 13.53, "B2GP-PLYP-D3(BJ)": 13.52, "CCSD(T)": 13.64}, {"member": "e⁻ + NHCl2 → NHCl⁺ + Cl + 2 e⁻", "note": "The singlet of NHCl⁺ lies too close to its triplet to be sure of its spin.", "ωB97M-V": 12.47, "PBE0-D3(BJ)": 12.35, "r²SCAN-D4": 12.23, "B2GP-PLYP-D3(BJ)": 12.32, "CCSD(T)": 12.48}, {"member": "e⁻ + NCl3 → NCl2⁺ + Cl + 2 e⁻", "ωB97M-V": 11.47, "PBE0-D3(BJ)": 11.46, "r²SCAN-D4": 11.35, "B2GP-PLYP-D3(BJ)": 11.38, "CCSD(T)": 11.45}], "agreement": {"margin": 0.05, "all methods": {"on_each_member's_sign": {"agree": 3, "disagree": 0}, "on_each_pair's_order": {"agree": 3, "disagree": 0}}, "PBE0-D3(BJ) against ωB97M-V": {"on_each_member's_sign": {"agree": 3, "disagree": 0}, "on_each_pair's_order": {"agree": 3, "disagree": 0}, "mean_difference": -0.0633, "mean_absolute_difference_as_percent_of_the_mean_size": 0.5, "mean_absolute_difference_in_changes_between_members_as_percent_of_their_mean_size": 4.9}, "r²SCAN-D4 against ωB97M-V": {"on_each_member's_sign": {"agree": 3, "disagree": 0}, "on_each_pair's_order": {"agree": 3, "disagree": 0}, "mean_difference": -0.183, "mean_absolute_difference_as_percent_of_the_mean_size": 1.5, "mean_absolute_difference_in_changes_between_members_as_percent_of_their_mean_size": 5.3}, "B2GP-PLYP-D3(BJ) against ωB97M-V": {"on_each_member's_sign": {"agree": 3, "disagree": 0}, "on_each_pair's_order": {"agree": 3, "disagree": 0}, "mean_difference": -0.147, "mean_absolute_difference_as_percent_of_the_mean_size": 1.2, "mean_absolute_difference_in_changes_between_members_as_percent_of_their_mean_size": 4.9}, "CCSD(T) against ωB97M-V": {"on_each_member's_sign": {"agree": 3, "disagree": 0}, "on_each_pair's_order": {"agree": 3, "disagree": 0}, "mean_difference": -0.03, "mean_absolute_difference_as_percent_of_the_mean_size": 0.3, "mean_absolute_difference_in_changes_between_members_as_percent_of_their_mean_size": 4.0}}}, {"quantity": "the threshold at 0 K of dissociative attachment, with the electron on what remains, in eV", "methods_and_checks": ["A threshold is the least energy that an electron has to bring for the parts at rest, with no barrier or resonance calculated, and a negative one means that the step gives out energy. Single points in PySCF, in a triple-zeta basis with diffuse functions (quadruple zeta for CCSD(T)), on ωB97X-D3(BJ) structures, with a shared spin–orbit shift and, unless the value is vertical, zero-point energy. A member may never have been made. Each ion has the lowest form that any start reached. Other isomers weren't searched for, and may lie lower. Thresholds of attachment aren't checked against measurements."], "members": [{"member": "e⁻ + NH2Cl → NH2⁻ + Cl", "ωB97M-V": 1.94, "PBE0-D3(BJ)": 2.02, "r²SCAN-D4": 1.92, "B2GP-PLYP-D3(BJ)": 1.79, "CCSD(T)": 1.79}, {"member": "e⁻ + NHCl2 → NHCl⁻ + Cl", "ωB97M-V": 0.8, "PBE0-D3(BJ)": 0.89, "r²SCAN-D4": 0.82, "B2GP-PLYP-D3(BJ)": 0.7, "CCSD(T)": 0.71}, {"member": "e⁻ + NCl3 → NCl2⁻ (as loosely held pieces) + Cl", "note": "NCl2⁻ has 1 stretched or broken N–Cl bond (4.59 Å). Without the long bond, its pieces are NCl (Hirshfeld charge -0.13) and Cl (Hirshfeld charge -0.87). So this value isn't comparable with an intact ion's.", "ωB97M-V": -0.62, "PBE0-D3(BJ)": -0.67, "r²SCAN-D4": -0.83, "B2GP-PLYP-D3(BJ)": -0.77, "CCSD(T)": -0.66}], "agreement": {"margin": 0.05, "all methods": {"on_each_member's_sign": {"agree": 3, "disagree": 0}, "on_each_pair's_order": {"agree": 3, "disagree": 0}}, "PBE0-D3(BJ) against ωB97M-V": {"on_each_member's_sign": {"agree": 3, "disagree": 0}, "on_each_pair's_order": {"agree": 3, "disagree": 0}, "mean_difference": 0.04, "mean_absolute_difference_as_percent_of_the_mean_size": 6.5, "mean_absolute_difference_in_changes_between_members_as_percent_of_their_mean_size": 5.5}, "r²SCAN-D4 against ωB97M-V": {"on_each_member's_sign": {"agree": 3, "disagree": 0}, "on_each_pair's_order": {"agree": 3, "disagree": 0}, "mean_difference": -0.07, "mean_absolute_difference_as_percent_of_the_mean_size": 7.4, "mean_absolute_difference_in_changes_between_members_as_percent_of_their_mean_size": 9.0}, "B2GP-PLYP-D3(BJ) against ωB97M-V": {"on_each_member's_sign": {"agree": 3, "disagree": 0}, "on_each_pair's_order": {"agree": 3, "disagree": 0}, "mean_difference": -0.133, "mean_absolute_difference_as_percent_of_the_mean_size": 11.9, "mean_absolute_difference_in_changes_between_members_as_percent_of_their_mean_size": 2.0}, "CCSD(T) against ωB97M-V": {"on_each_member's_sign": {"agree": 3, "disagree": 0}, "on_each_pair's_order": {"agree": 3, "disagree": 0}, "mean_difference": -0.0933, "mean_absolute_difference_as_percent_of_the_mean_size": 8.3, "mean_absolute_difference_in_changes_between_members_as_percent_of_their_mean_size": 4.3}}}]}